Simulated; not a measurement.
{"formula": "Au2Cl13", "space_group": "P-1", "property": "magnetic ground state among collinear orders", "method": {"name": "r²SCAN+rVV10", "program": "dft", "known_error": "On oxides and halides that come out as metals without a U in our tests, it told rightly whether a magnet has a net moment or is an antiferromagnet in 25 of 44, and gave moments to 32 of 38 that have no magnetic order. Its competing phases and elements may have used any of our builds. Put on one zero, their energies agreed within 0.13 meV per atom in nine of ten, but about one magnetic run in fifty ended in another state."}, "notes": ["The moments are spins alone, and a site's is that within a sphere whose radius is about 0.4 of its atom's shortest bond.", "A label such as Cl3 counts that element's sites, in the structure's order.", "The values with spin–orbit coupling rest on a further run, with no atom moved and the spins started along c. All the others leave it out.", "DFT overbinds the Cl₃⁻ ion. In our test of the free ion, Cl⁻ and Cl₂ bind by 1.07 eV in CCSD(T), but by 1.50 in r²SCAN and 1.29 in HSE06. So a crystal that holds it can seem more stable than it is, by about that difference for each ion. In our tests on three salts of Br₃⁻ and I₃⁻, which are measured from the solid halogens, r²SCAN and HSE06 differed by under 0.1 eV, against 0.6 to 0.7 for those of F₃⁻.", "Without a U, r²SCAN+rVV10 can turn an insulating oxide or halide with moments into a metal.", "r²SCAN+rVV10 can give a metal moments that are too large, or that the real one lacks, and can choose the wrong order."], "caution": "Some of these results are doubtful; see the notes after them.", "structure": {"cell": {"a": 6.819, "b": 8.664, "c": 8.76, "alpha": 67.94, "beta": 54.54, "gamma": 84.44}, "sites": [["Au", "2i", 0.1547, 0.4605, 0.7456], ["Cl", "1a", 0, 0, 0], ["Cl", "2i", 0.0554, 0.222, 0.7248], ["Cl", "2i", 0.1563, 0.4287, 0.2646], ["Cl", "2i", 0.2568, 0.6978, 0.7575], ["Cl", "2i", 0.3136, 0.961, 0.4009], ["Cl", "2i", 0.367, 0.1168, 0.1378], ["Cl", "2i", 0.4689, 0.3482, 0.7545]], "relaxed_in": "r²SCAN+rVV10", "starting_structure": "a calculated one from the Open Quantum Materials Database"}, "values": {"magnetic_order": "ferromagnetic", "kind_of_order_is_decided_in_this_method": false, "net_moment_μB_per_formula_unit": 0.99, "magnetisation_T": 0.03, "site_moments_μB": {"Cl3": 0.09, "Cl5": 0.07, "Cl6": 0.11, "Cl7": 0.06}, "spin_polarisation_at_fermi_level_percent": -75, "with_spin_orbit": {"net_spin_moment_μB_per_formula_unit": 0.96}, "without_it_on_the_same_k_points": {"net_spin_moment_μB_per_formula_unit": 0.99}, "list_of_orders": [{"order": "parallel spins", "energy_meV_per_magnetic_atom": 0}, {"order": "no moments", "energy_meV_per_magnetic_atom": 3.0}]}, "ground_state": {"method": "r²SCAN+rVV10", "program": "dft", "energy_above_hull_meV_per_atom": 46}, "notes_on_the_results": {"notes": ["By their coarse meshes of k-points, the list's energies can be several meV off.", "The polarisation is averaged over about 0.1 eV, and is negative since it favours the minority spin.", "The crystal's relaxation moved far from the starting structure.", "The magnetic order is undecided, since the lowest states are too close to rank with confidence. One of them has no moments, and the values are for another.", "No state is clearly lower than this one, of those found from seven collinear starts. The list's distances and energies, per magnetic atom, are from rougher runs with fewer k-points, on the structure relaxed from parallel spins. With the two compared states relaxed and with the full k-points, the best other state lies 2.3 meV per magnetic atom higher. One rougher run, whose opposed spins are slight within the atomic spheres, ended 0.9 meV per magnetic atom below parallel spins, and isn't counted among the other states. The atoms that count as magnetic here are 62% of the Cl.", "The majority spin has a gap of 1.59 eV, with the Fermi level within 0.05 eV of its lower edge. The crystal's molecules are separate and have unpaired electrons, so the run could miss a gap that needs those to stay on their own molecules, or the molecules to distort or pair up."]}}